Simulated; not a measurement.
{"material": "amorphous SiO₂/largely crystalline HfO₂ with an oxide layer of 75% Ba and 25% Gd", "family": "dipole layers between amorphous silica and largely crystalline hafnia", "design": {"dopant": "Gd", "codopant": "Ba", "share": 75}, "added_cations_1e14_per_cm2": {"Ba": 5.44, "Gd": 1.81}, "method": "Learned potentials made this structure. NEP89 quenched the two films, and PET-MAD relaxed them, and then, with every mass set to 25 u, melted the middle of the stack at 5000 K, held it at 3200 K for 4.5 ps, cooled it to 1400 K in 9 ps and then to 100 K, and relaxed it. r²SCAN in VASP at 420 eV (PAW, Γ point, dipole correction) then relaxed it for up to 12 steps, towards 0.12 eV/Å. Atoms tagged 0 stayed where the potentials put them, and those tagged 2 moved as one body. A threshold shift is the vacuum step of a blank, which is the same stack with a layer of HfO₂, less this stack's. The learned potential is poor for open 4f shells, so it melted Y in place of Gd, and only the DFT relaxation tells the two apart. There Gd is trivalent, with its 4f electrons held in the core, so their levels are left out of the gap. Our DFT code has no PAW file of Eu, Gd or Yb with 4f in the core, so VASP calculated these cells. The undoped ones are our DFT code's.", "check_against_measurements": "This method missed its check: for six elements, differences between mean shifts were 0.32 V off, where 0.25 was allowed and predicting no change gives 0.44. That supports a large change's direction, and not its size. The other quantities are unchecked. No measured shift was compared for Ba. Measured with Gd alone, in other stacks: about −0.35 V from a cap of unknown dose, though +0.11 V without the gate's silicon overlayer (Caraveo-Frescas et al., Applied Physics Letters, 2012).", "limits": "There is no silicon channel, gate metal or fixed charge, and the layer was put at the interface by hand. The potentials have no explicit long-range electrostatics. PET-MAD's energies favour large dipoles more than r²SCAN's do, so it probably exaggerates differences between layers. The slab's free faces can set its gap. The melt's height is fixed by an assumed volume for each oxide, which the added thickness mostly repeats.", "note": "This is one small glass. Its step scatters from glass to glass by 0.6 to 1.2 V, depending on the layer, so only the mean of many is a prediction. A state's shares are of its weight inside VASP's PAW spheres, and another division would give other shares.", "zero_of_the_shifts": "The blank only adds HfO₂ to HfO₂, which should shift nothing, yet its vacuum step lies 0.26 ± 0.05 V from that of the stack with no layer, for an unknown cause. So the zero of these shifts is unsure by about that much, and those from the blank were mostly more negative than the measured ones.", "threshold_shift_of_all_cells_V": {"mean": -1.005, "standard_error": 0.079, "cells": 126, "mean_from_the_stack_with_no_layer": -0.74}, "r2SCAN": {"vacuum_step_hafnia_less_silica_eV": -0.643, "slab_gap_eV": 4.083, "highest_filled_state_shares": {"Si": 0.0, "O": 0.92, "Hf": 0.04, "Ba": 0.02, "Gd": 0.03}, "lowest_empty_state_shares": {"Si": 0.16, "O": 0.44, "Hf": 0.27, "Ba": 0.07, "Gd": 0.05}, "threshold_shift_V": -1.759, "largest_force_left_eV_per_angstrom": 0.164, "dopants": {"Ba": {"effective_coordination_number": 4.92, "oxygen_bond_angstrom": 2.697, "share_of_its_oxygens_on_Si": 0.61, "share_of_its_oxygens_on_Hf": 0.52}, "Gd": {"effective_coordination_number": 4.76, "oxygen_bond_angstrom": 2.262, "share_of_its_oxygens_on_Si": 0.55, "share_of_its_oxygens_on_Hf": 0.55}}, "Si_O_Si_bridges": 40, "oxygens_on_one_Si": 16, "O_O_bonds": 0}, "structure_from_the_learned_potentials": {"cell_angstrom": [10.5, 10.5, 30.0], "elements": "Si O O O O O Si Si Si O O Si O O O O Si O Si O O Si Si O O O Si O O Si O O Si Si O Si O Si O O Si Si Si O O O O O Si O O O O O O O O O Si O O O Si O Si O Si O O O Si O Hf Hf Hf O O O O O O O O O O O O Hf Hf Hf O O Hf Hf Hf O Hf Hf O Hf Hf O O O O O Hf O O O Hf Hf O Hf O O O Hf O Hf O O O O O O O O Hf O O O O O O Hf Hf Hf O Hf O O O O Ba O Gd O O O Ba Ba Ba O Gd O O O Ba O Ba", "tags": "11100010111010010101100000010100011110001100100101010010101101101001010122221122211221111112112221212121112211112111221221111222221221212221112211111111111111111", "positions_angstrom": [[8.564, 6.461, 11.208], [8.966, 5.367, 9.987], [5.509, 9.238, 10.23], [1.648, 9.165, 5.734], [3.771, 7.743, 5.356], [7.476, 1.032, 5.997], [9.987, 3.186, 15.083], [8.667, 5.42, 8.41], [8.574, 5.396, 16.208], [2.489, 0.596, 13.469], [6.91, 6.324, 11.416], [5.131, 8.196, 6.143], [1.357, 8.904, 12.851], [7.151, 5.95, 8.291], [3.136, 3.356, 7.3], [3.013, 3.799, 16.36], [9.757, 3.975, 6.388], [9.369, 5.801, 12.405], [4.71, 3.02, 7.272], [4.344, 5.304, 10.896], [2.103, 4.22, 9.534], [0.182, 9.459, 6.35], [2.316, 7.725, 6.053], [6.136, 0.165, 8.02], [9.752, 8.157, 6.013], [8.655, 4.036, 7.577], [6.038, 0.501, 6.46], [2.945, 10.123, 10.915], [9.465, 2.635, 5.583], [3.081, 4.256, 10.894], [4.958, 1.707, 6.334], [1.26, 6.576, 5.634], [10.224, 6.617, 6.198], [4.075, 8.934, 10.861], [4.811, 0.033, 19.662], [5.399, 2.623, 10.367], [6.053, 1.182, 10.564], [5.891, 5.716, 7.302], [1.317, 1.88, 8.601], [0.708, 3.971, 7.105], [6.411, 10.417, 9.602], [5.813, 5.089, 11.682], [0.189, 0.71, 8.76], [9.818, 6.382, 7.77], [4.044, 8.777, 12.519], [0.458, 9.828, 7.926], [9.933, 0.17, 5.634], [7.935, 10.04, 9.858], [9.016, 1.282, 6.351], [3.931, 2.813, 11.082], [6.062, 6.858, 6.128], [10.334, 0.187, 10.267], [9.345, 1.273, 7.971], [4.539, 5.926, 8.193], [3.523, 7.674, 10.009], [2.402, 7.455, 7.663], [9.08, 7.959, 10.778], [9.585, 5.311, 5.46], [2.65, 9.797, 12.536], [6.435, 3.742, 10.923], [4.741, 8.423, 7.714], [3.459, 6.211, 15.033], [9.111, 9.63, 10.906], [5.104, 2.772, 8.816], [3.52, 5.383, 16.385], [5.697, 9.625, 5.637], [1.774, 3.389, 8.17], [2.053, 4.331, 12.104], [5.662, 4.224, 6.702], [7.309, 5.285, 17.204], [3.788, 7.325, 8.47], [5.529, 4.832, 13.213], [4.403, 4.668, 24.204], [7.903, 9.921, 24.222], [6.153, 2.004, 23.107], [7.903, 0.889, 22.83], [0.972, 4.854, 19.061], [1.433, 2.403, 18.651], [6.154, 8.626, 24.591], [4.404, 3.415, 22.619], [7.907, 8.67, 22.636], [9.639, 9.824, 20.051], [0.247, 9.596, 15.693], [6.151, 5.816, 24.636], [6.15, 0.57, 24.643], [4.962, 5.372, 17.118], [6.162, 2.409, 21.057], [2.607, 6.183, 19.48], [4.271, 8.831, 20.465], [4.585, 3.722, 20.541], [9.445, 4.651, 20.433], [4.403, 0.888, 22.822], [9.766, 6.14, 19.215], [0.961, 3.345, 20.499], [4.402, 9.922, 24.219], [0.902, 0.889, 22.822], [0.903, 4.67, 24.209], [7.999, 3.187, 20.436], [4.405, 8.668, 22.635], [6.013, 6.306, 18.642], [7.901, 4.668, 24.207], [2.598, 4.634, 20.811], [2.653, 0.572, 24.64], [4.212, 7.776, 18.784], [4.508, 5.616, 19.814], [2.366, 5.971, 17.39], [2.654, 7.258, 23.116], [9.649, 3.376, 24.582], [6.436, 1.19, 16.736], [9.976, 2.219, 13.81], [3.112, 1.172, 19.063], [0.761, 8.851, 20.545], [9.656, 8.629, 24.592], [7.947, 8.65, 20.35], [8.068, 2.504, 18.622], [2.307, 9.948, 19.934], [7.904, 6.144, 22.824], [9.652, 2.007, 23.111], [6.542, 4.522, 19.607], [9.654, 7.259, 23.117], [2.655, 5.817, 24.637], [0.86, 7.487, 19.047], [9.764, 2.179, 20.995], [9.646, 7.406, 20.984], [2.694, 2.134, 20.962], [2.654, 3.377, 24.574], [0.898, 3.416, 22.625], [9.654, 0.572, 24.644], [2.653, 2.005, 23.105], [7.902, 3.416, 22.622], [8.568, 6.634, 15.234], [9.653, 5.817, 24.637], [0.904, 6.141, 22.823], [10.436, 2.431, 16.462], [0.903, 8.667, 22.635], [5.592, 10.174, 17.613], [0.903, 9.923, 24.218], [6.154, 7.259, 23.115], [6.152, 3.374, 24.576], [1.134, 3.936, 17.186], [3.597, 0.322, 17.344], [7.176, 9.622, 18.824], [4.404, 6.141, 22.818], [2.653, 8.629, 24.589], [2.561, 8.674, 16.49], [5.456, 8.66, 16.426], [0.152, 0.031, 13.867], [4.439, 2.739, 18.821], [6.075, 7.804, 20.855], [2.616, 7.56, 21.014], [6.021, 7.145, 14.475], [10.139, 3.487, 11.556], [3.454, 3.067, 13.904], [7.956, 7.07, 19.024], [6.352, 3.186, 17.547], [0.68, 4.305, 15.055], [8.556, 3.937, 15.388], [9.898, 5.352, 17.232], [9.251, 0.409, 17.65], [9.048, 10.004, 12.439], [0.479, 6.762, 14.07]]}, "structure_after_r2SCAN": {"cell_angstrom": [10.5, 10.5, 30.0], "elements": "Si O O O O O Si Si Si O O Si O O O O Si O Si O O Si Si O O O Si O O Si O O Si Si O Si O Si O O Si Si Si O O O O O Si O O O O O O O O O Si O O O Si O Si O Si O O O Si O Hf Hf Hf O O O O O O O O O O O O Hf Hf Hf O O Hf Hf Hf O Hf Hf O Hf Hf O O O O O Hf O O O Hf Hf O Hf O O O Hf O Hf O O O O O O O O Hf O O O O O O Hf Hf Hf O Hf O O O O Ba O Gd O O O Ba Ba Ba O Gd O O O Ba O Ba", "tags": "11100010111010010101100000010100011110001100100101010010101101101001010122221122211221111112112221212121112211112111221221111222221221212221112211111111111111111", "positions_angstrom": [[8.522, 6.506, 11.219], [8.948, 5.411, 9.998], [5.496, 9.245, 10.217], [1.648, 9.165, 5.734], [3.771, 7.743, 5.356], [7.476, 1.032, 5.997], [10.044, 3.345, 15.258], [8.667, 5.42, 8.41], [8.61, 5.53, 16.406], [2.484, 0.726, 13.383], [6.871, 6.347, 11.408], [5.131, 8.196, 6.143], [1.333, 9.012, 12.838], [7.151, 5.95, 8.291], [3.136, 3.356, 7.3], [3.049, 3.955, 16.507], [9.757, 3.975, 6.388], [9.326, 5.878, 12.439], [4.71, 3.02, 7.272], [4.295, 5.324, 10.927], [2.091, 4.234, 9.529], [0.182, 9.459, 6.35], [2.316, 7.725, 6.053], [6.136, 0.165, 8.02], [9.752, 8.157, 6.013], [8.655, 4.036, 7.577], [6.038, 0.501, 6.46], [2.921, 10.151, 10.85], [9.465, 2.635, 5.583], [3.039, 4.267, 10.908], [4.958, 1.707, 6.334], [1.26, 6.576, 5.634], [10.224, 6.617, 6.198], [4.054, 8.96, 10.846], [4.844, 0.204, 19.842], [5.357, 2.643, 10.383], [6.009, 1.197, 10.572], [5.891, 5.716, 7.302], [1.317, 1.88, 8.601], [0.708, 3.971, 7.105], [6.394, 10.439, 9.61], [5.765, 5.132, 11.717], [0.189, 0.71, 8.76], [9.818, 6.382, 7.77], [4.015, 8.864, 12.507], [0.458, 9.828, 7.926], [9.933, 0.17, 5.634], [7.925, 10.103, 9.884], [9.016, 1.282, 6.351], [3.882, 2.826, 11.08], [6.062, 6.858, 6.128], [10.334, 0.19, 10.263], [9.345, 1.273, 7.971], [4.539, 5.926, 8.193], [3.516, 7.682, 10.008], [2.402, 7.455, 7.663], [9.029, 8.01, 10.799], [9.585, 5.311, 5.46], [2.628, 9.892, 12.49], [6.374, 3.765, 10.977], [4.741, 8.423, 7.714], [3.496, 6.368, 15.208], [9.103, 9.679, 10.927], [5.104, 2.772, 8.816], [3.573, 5.53, 16.559], [5.697, 9.625, 5.637], [1.774, 3.389, 8.17], [2.005, 4.345, 12.116], [5.662, 4.224, 6.702], [7.359, 5.443, 17.415], [3.788, 7.325, 8.47], [5.482, 4.916, 13.258], [4.461, 4.881, 24.369], [7.961, 10.134, 24.387], [6.21, 2.217, 23.272], [7.961, 1.102, 22.994], [1.017, 5.031, 19.237], [1.5, 2.595, 18.83], [6.212, 8.839, 24.756], [4.462, 3.628, 22.784], [7.964, 8.883, 22.802], [9.673, 9.954, 20.168], [0.27, 9.643, 15.72], [6.208, 6.028, 24.801], [6.207, 0.782, 24.808], [5.02, 5.541, 17.277], [6.211, 2.589, 21.234], [2.654, 6.346, 19.674], [4.334, 9.003, 20.65], [4.623, 3.881, 20.721], [9.488, 4.825, 20.581], [4.461, 1.101, 22.987], [9.834, 6.322, 19.397], [1.007, 3.532, 20.672], [4.46, 10.135, 24.384], [0.96, 1.102, 22.988], [0.96, 4.882, 24.374], [8.045, 3.368, 20.623], [4.463, 8.881, 22.8], [6.07, 6.436, 18.834], [7.959, 4.881, 24.372], [2.631, 4.828, 21.001], [2.711, 0.785, 24.805], [4.323, 7.964, 18.963], [4.535, 5.751, 19.94], [2.44, 6.112, 17.588], [2.712, 7.471, 23.281], [9.707, 3.589, 24.747], [6.51, 1.263, 16.951], [10.015, 2.394, 13.966], [3.161, 1.337, 19.258], [0.809, 9.027, 20.709], [9.714, 8.841, 24.757], [7.991, 8.795, 20.511], [8.097, 2.641, 18.823], [2.34, 10.138, 20.126], [7.961, 6.356, 22.989], [9.71, 2.22, 23.276], [6.594, 4.687, 19.811], [9.712, 7.472, 23.282], [2.712, 6.03, 24.802], [0.933, 7.657, 19.22], [9.822, 2.381, 21.175], [9.713, 7.581, 21.153], [2.766, 2.339, 21.131], [2.712, 3.59, 24.74], [0.956, 3.629, 22.79], [9.712, 0.784, 24.809], [2.711, 2.218, 23.27], [7.96, 3.629, 22.787], [8.565, 6.73, 15.373], [9.71, 6.03, 24.802], [0.962, 6.354, 22.988], [10.533, 2.577, 16.619], [0.961, 8.88, 22.8], [5.582, 10.271, 17.775], [0.961, 10.136, 24.383], [6.211, 7.472, 23.28], [6.21, 3.587, 24.741], [1.19, 4.104, 17.371], [3.606, 0.454, 17.545], [7.165, 9.698, 18.979], [4.462, 6.354, 22.983], [2.711, 8.842, 24.754], [2.578, 8.793, 16.671], [5.401, 8.854, 16.482], [0.169, 0.162, 13.922], [4.486, 2.897, 19.007], [6.13, 7.977, 21.056], [2.681, 7.749, 21.18], [5.99, 7.232, 14.612], [10.084, 3.557, 11.664], [3.386, 3.24, 14.009], [8.01, 7.203, 19.224], [6.37, 3.314, 17.714], [0.703, 4.499, 15.221], [8.593, 4.044, 15.627], [9.943, 5.525, 17.414], [9.202, 0.554, 17.763], [9.052, 10.096, 12.454], [0.399, 6.933, 14.16]]}, "run_times": ["melt and quench of 2 cells with the learned potential PET-MAD, 64 runs (161 atoms): 1,948 to 7,378 s each on 4 vCPUs (AMD EPYC, Intel Xeon).", "r²SCAN relaxation in VASP, 126 runs (161 atoms): 1,208 to 7,001 s each on 16 vCPUs (AMD EPYC, Intel Xeon).", "HSE06 single point in VASP, 4 runs (161 atoms): 1,937 to 2,268 s each on 16 vCPUs (AMD EPYC)."]}